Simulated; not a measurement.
{"material": "amorphous H₃₂N₃₁Si₃₀B₇ at 2.419 g/cm³", "nominal_atomic_percent": {"B": 7.0, "H": 32.0, "N": 31.0, "Si": 30.0}, "how_its_cells_were_made": "Learned potentials (NEPs) cooled 6 melts of about 128 atoms (starting temperature 3500 to 3800 K) at 7.8 to 33 K/ps, at the stated density. Of several coolings of each, the amorphous one of lowest energy was annealed by the learned potential PET-MAD. The amorphous ones were 1 from NEP89 and 5 from the NEP fitted to PBEsol. VASP, in r²SCAN+rVV10 without spin, then relaxed each glass's atoms at 0 K. Springs hindered gas molecules from forming while it was hot. The density is an input. So fast a quench leaves far more dangling bonds than a real film has, and the composition may really crystallise or unmix.", "cells": 6, "density": {"method": "It's an input.", "g_per_cm3": 2.42}, "pressure": {"method": "The static pressure at that density, in r²SCAN+rVV10 by our DFT code.", "known_error": "It was within 1.5 GPa of VASP's in 19 films. It depends on the quench, and isn't a prediction of a deposited film's stress.", "gpa": 4.4}, "thermal_conductivity": {"method": "Calculated by the harmonic theory of Allen and Feldman, in r²SCAN+rVV10 without spin, by our plane-wave PAW DFT code. That relaxed each cell's atoms again at its volume, to 0.003 eV/Å, and found its force constants by perturbation theory, at 500 eV and the k-point (¼, ¼, ¼). They were interpolated to 4×4×4 wavevectors, with the long-ranged forces of the Born charges. A mode's diffusivity sums its couplings to the others by the heat flux, and we gave that sum's delta function a Gaussian's standard deviation of 1.8 to 1.9 meV, which is four spacings of the lower half of the modes. The modes have Bose–Einstein statistics, and the structure is frozen at every temperature. Anharmonicity, the long free paths of sound waves, any electrons' heat and a film's interfaces are left out.", "known_error": "It failed its check, and can read far too low. For 17 films of silicon nitride, silicon and carbon at room temperature, it gave a median 0.7 of the measured value, and 0.4 to 1.0 for eight in ten. It told them apart no better than one constant does. Hydrogenated silicon came out at a third of the measured value, and a bulk diamond-like carbon at under a tenth. Three carbon films read 0.8 to 1.5 at room temperature, and 0.4 to 0.9 at 100 K.", "numerical_tests": "In tests on ten networks' cells, more k-points moved the value at 300 K by 1% or less, and the Born charges' forces by up to 3%. Twice the atoms raised silicon's by 11%. VASP's force constants, with our own sum, agreed within about 1% in one cell.", "cautions": ["Some of these results are doubtful; see the notes after them."], "at_300_k_w_per_m_k": 0.901, "its_standard_error_over_the_cells": 0.01, "by_cell_at_300_k_w_per_m_k": {"1": 0.875, "2": 0.888, "3": 0.935, "4": 0.955, "5": 0.883, "6": 0.869}, "thermal_diffusivity_at_300_k_mm2_per_s": 0.447, "by_temperature_w_per_m_k": {"100 K": 0.376, "150 K": 0.566, "200 K": 0.708, "250 K": 0.816, "300 K": 0.901, "400 K": 1.02, "500 K": 1.09, "600 K": 1.14}, "notes_on_the_results": {"cautions": ["In cells 2, 3, 4 and 5, halving or doubling the Gaussian changes the value at 100 K by 10 to 13%."]}}, "minimum_thermal_conductivity": {"method": "Cahill and Pohl's formula, for comparison, with the speeds of sound from Voigt's averages of VASP's r²SCAN+rVV10 elastic constants. For those a learned potential proposed how the ions follow a strain.", "known_error": "For 17 films, the value at 300 K was a median 0.75 of the measured one, and 0.55 to 1.5 for eight in ten. It told them apart no better than one constant does.", "longitudinal_and_transverse_speeds_km_per_s": [8.43, 4.82], "at_300_k_w_per_m_k": 1.6, "at_high_temperature_w_per_m_k": 2.2}, "thermodynamics": {"method": "Our harmonic sums over the same r²SCAN+rVV10 modes of our DFT code, at constant volume.", "known_error": "They weren't checked against measurements. They leave out anharmonicity, expansion, the glass transition and the configurational entropy.", "heat_capacity_j_per_g_k": {"100 K": 0.214, "150 K": 0.383, "200 K": 0.546, "250 K": 0.698, "300 K": 0.834, "400 K": 1.05, "500 K": 1.21, "600 K": 1.32}, "vibrational_entropy_at_300_k_j_per_k_and_mole_of_atoms": 8.82, "zero_point_energy_mev_per_atom": 152.0}, "vibrations": {"method": "Our sums over the same harmonic r²SCAN+rVV10 modes and Allen–Feldman diffusivities of our DFT code, with the cells pooled. A participation ratio is 1 where all atoms share a mode's energy equally.", "known_error": "They weren't checked against measurements. In four cells of various glasses, VASP's wavenumbers agreed within about 5 cm⁻¹ (root mean square). So small a cell describes the lowest band poorly, and overstates a localised mode's participation ratio.", "columns": ["per cent of the modes", "their mean diffusivity in mm²/s", "per cent of the conductivity at 300 K", "their mean participation ratio at Γ", "per cent of the infrared intensity at Γ, by the Born charges of every cell"], "by_wavenumber_per_cm": {"0 to 200": [8.4, 0.875, 34.5, 0.28, 0.3], "200 to 400": [18.6, 0.529, 40.2, 0.36, 2.6], "400 to 600": [14.5, 0.316, 14.4, 0.31, 6.7], "600 to 800": [14.9, 0.169, 5.3, 0.23, 19.6], "800 to 1000": [20.1, 0.182, 4.5, 0.23, 42.2], "1000 to 1200": [9.9, 0.13, 1.0, 0.12, 11.7], "1200 to 1400": [2.7, 0.048, 0.1, 0.03, 6.3], "1400 to 1600": [0.2, 0.003, 0.0, 0.01, 0.3], "1800 to 2000": [0.2, 0.011, 0.0, 0.01, 0.8], "2000 to 2200": [1.1, 0.002, 0.0, 0.01, 1.6], "2200 to 2400": [6.8, 0.005, 0.0, 0.01, 4.9], "2400 to 2600": [1.6, 0.001, 0.0, 0.01, 1.6], "2600 to 2800": [0.6, 0.001, 0.0, 0.01, 0.5], "3200 to 3400": [0.1, 0.0, 0.0, 0.01, 0.2], "3400 to 3600": [0.2, 0.0, 0.0, 0.01, 0.2]}}, "dielectric_response": {"method": "Perturbation theory in r²SCAN+rVV10 by our DFT code, on a shifted 2×2×2 mesh, with the ions' part from the harmonic modes at Γ. One soft mode can dominate that part in a cell, so these are medians over every cell.", "known_error": "These weren't checked against measurements, and defect levels in a quenched cell's gap can inflate them. In 16 cells the electronic constant was a median 7% above that of a method in VASP, and the static one 11%.", "electronic_dielectric_constant": 4.46, "static_dielectric_constant": 7.49, "mean_born_charges_e": {"B": 1.58, "H": -0.44, "N": -2.48, "Si": 2.66}}, "run_times": ["r²SCAN+rVV10 relaxation, perturbation theory with a field and Allen–Feldman sums in our DFT code, 6 runs (128 to 129 atoms): 726 to 995 s each on 16 vCPUs (AMD EPYC)."]}